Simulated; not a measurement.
{"formula": "InGa2PaBr8", "space_group": "P2/m", "property": "one free layer's structure and bands, and the energy to peel it off the crystal", "method": {"name": "r²SCAN+rVV10, with HSE06 for the gap that is marked so", "program": "dft", "known_error": "In our tests its exfoliation energies lay within the wide scatter of measurements for three crystals and 35% under the one measurement for a fourth, the gaps of 11 monolayers were on average a fifth narrower than tunnelling spectra give on a substrate (which itself narrows them), and the ionisation energies of three dichalcogenides were within 0.15 eV of the usual values on a substrate, so that with the narrow gaps their affinities came out 0.4 to 0.6 eV too large, while wide-gap BN's ionisation energy was 1.5 eV too small. Those tests were all without HSE06."}, "notes": ["Energies are for each Å² that the layer has in the crystal.", "The layer's other figures leave out spin–orbit coupling.", "The layer was relaxed with about 14 Å of vacuum between its images, keeping its symmetry, and wasn't tested for distortions or unstable vibrations.", "The space group and the ground state are the bulk crystal's, as are the sizes of the errors in the later notes, though their warnings about the method hold for the layer too.", "The remaining notes are on the crystal's structure and ground state.", "Few compounds of Pa have been made, so a missing competing phase is likelier than usual.", "Where empty 5f levels set the gap, that in r²SCAN+rVV10 can be far narrower than a hybrid functional's, and we haven't tested it against measurement.", "With spin–orbit coupling a gap in r²SCAN+rVV10 is usually too narrow, so it needn't be nearer the real one than the gap without."], "caution": "Some of these results are doubtful; see the notes after them.", "values": {"exfoliation_energy_meV_per_Å2": null, "exfoliation_energy_without_relaxing_the_layer_meV_per_Å2": 12.3, "layer_band_gap_eV": null, "layer_spacing_in_the_crystal_Å": 4.89, "shortest_contact_between_layers_Å": 3.19}, "structure": {"free_layer": {"layer_group_in_its_standard_setting": "p2/m11", "cell": {"a": 9.092, "b": 8.364, "gamma": 90.0}, "columns": ["element", "x", "y", "height_Å"], "atoms": [["In", 0.0, 0.0, 0.0], ["Ga", 0.2204, 0.5, 0.0], ["Ga", 0.7796, 0.5, 0.0], ["Pa", 0.5, 0.0, 0.0], ["Br", 0.5, 0.7429, -1.605], ["Br", 0.2861, 0.1421, -1.508], ["Br", 0.7139, 0.1421, -1.508], ["Br", 0.0, 0.6517, -1.396], ["Br", 0.0, 0.3483, 1.396], ["Br", 0.2861, 0.8579, 1.508], ["Br", 0.7139, 0.8579, 1.508], ["Br", 0.5, 0.2571, 1.605]], "relaxed_in": "r²SCAN+rVV10"}, "bulk_crystal": {"cell": {"a": 6.634, "b": 9.108, "c": 7.244, "beta": 89.91}, "sites": [["In", "1a", 0, 0, 0], ["Ga", "2l", 0.5, 0.2209, 0.5], ["Pa", "1b", 0, 0.5, 0], ["Br", "2m", 0.2654, 0, 0.3564], ["Br", "2n", 0.2126, 0.5, 0.3161], ["Br", "4o", 0.2456, 0.2843, 0.8656]], "relaxed_in": "r²SCAN+rVV10", "starting_structure": "a calculated one from the Alexandria database"}}, "ground_state": {"method": "r²SCAN+rVV10", "program": "dft", "energy_above_hull_meV_per_atom": 112, "magnetic_order": "none"}, "notes_on_the_results": {"notes": ["The state of the free layer is in doubt, since its cell was still changing at our limit on its steps. So the relaxed layer's figures are unreliable, and none is given as a value. Its structure is given as its runs left it.", "The layer changes its shape when it's freed, with atoms moving by up to 1.1 Å.", "By an estimate from runs of rigid layers, the crystal would gain 0.6 meV/Å² by sliding its layers to another stacking.", "Where the edges lie is less sure than the gap, since other valleys may come close.", "In HSE06, by the DFT code, at the same positions and without spin–orbit coupling, the layer's gap is 2.03 eV, direct or nearly so. The crystal's gap in HSE06 is 1.69 eV.", "In the DFT code's r²SCAN+rVV10, the layer's gap is 0.94 eV with spin–orbit coupling and 1.09 eV without.", "The shortest contact between the crystal's layers is Ga–Br, which may be partly a chemical bond, unlike those in the van der Waals crystals of our tests."]}, "run_times": {"this_property": ["r²SCAN+rVV10 single point, 118 runs (12 atoms, 128 k-points): 12 to 43 s each on 16 vCPUs (Intel Xeon), summing to 41 min.", "r²SCAN+rVV10 single point, 3 runs (12 atoms, cell with vacuum): from 17 s (9 k-points) to 39 s (16 k-points) on 4 vCPUs (Intel Xeon), summing to 86 s.", "r²SCAN+rVV10 relaxation in a fixed cell, 11 runs (12 atoms, 16 k-points, cell with vacuum): from 17 s (5 steps) to 36 s (7 steps) on 16 vCPUs (Intel Xeon), summing to 4.7 min.", "r²SCAN+rVV10 single point with band energies, 4 runs (12 atoms, cell with vacuum): from 19 s (9 k-points, bands at 28 k-points) to 29 s (8 k-points, bands at 40 k-points) on 16 vCPUs (Intel Xeon), summing to 91 s.", "HSE06 single point with band energies, 2 runs (12 atoms): 2.1 min (32 k-points, bands at 3 k-points) and 7.1 min (4 k-points, bands at 5 k-points, cell with vacuum) on 32 vCPUs (Intel Xeon).", "r²SCAN+rVV10+SOC single point with band energies, 2 runs (12 atoms, 9 k-points, cell with vacuum): 43 s (bands at 10 k-points) and 47 s (with a search for the band edges over many further k-points) on 16 vCPUs (Intel Xeon).", "Together these used 18 vCPU-hours."]}}